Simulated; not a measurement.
{"formula": "BaTm2NiO5", "space_group": "Pnma", "property": "infrared spectrum", "method": {"name": "r²SCAN+U (U = 2.4 eV on Ni), from the harmonic vibrations at Γ and the Born charges, with those charges from Berry phases, and with the electronic permittivity in HSE06", "program": "our DFT code", "known_error": "In our tests of r²SCAN on 200 measured infrared and Raman lines of 41 crystals, half of the frequencies were within 1.6% and nine in ten within 7%, soft ones worst, but no intensity was compared with a measurement; none of those tests used our PAW files with 4f in the core or was on a magnet."}, "notes": ["In our tests HSE06's electronic permittivity was 5% below the measured one in MnO, and 7 to 25% below PBEsol+U's in four oxides.", "By symmetry, the optical modes are 16Ag + 11B1g + 16B2g + 11B3g, seen in Raman spectra alone; 15B1u + 10B2u + 15B3u, seen in infrared spectra alone; and 11Au, seen in neither.", "Only a few kinds of bond are examined in naming a mode's motion, so it may also stretch others.", "The lines are at their harmonic, transverse frequencies. Stability away from Γ wasn't calculated. Intensities are areas, averaged over directions and for a mole of the formula as it's written. A relative one has the largest as 100, and is null where symmetry forbids the line. Brackets give the direction of the field that is absorbed. Only the main shares of the kinetic energy are given.", "The remaining notes are on the crystal's structure and ground state.", "Tm is calculated as trivalent, with its 4f electrons held in the core, so their moment and levels are left out. Its PAW file is pslibrary's, regenerated with an added f projector that was set by agreement with VASP.", "Tm's empty 4f level may really lie below the conduction band, and narrow the gap.", "In our tests on oxides of divalent Mn or Ni, the gap in r²SCAN with a U was mostly too narrow, by up to 1.8 eV.", "r²SCAN+U can choose the wrong magnetic order, or give one to a crystal that really has none."], "caution": "Some of these results are doubtful; see the notes after them.", "values": {"infrared_active_lines": 40, "strongest_line_cm-1": 324, "its_intensity_km_per_mol": 935, "total_intensity_km_per_mol": 6355, "highest_polar_longitudinal_frequency_cm-1": 621, "lines": [{"frequency_cm-1": 64, "symmetry": "B3g", "relative_intensity": null, "raman_active": true, "kinetic_energy": "Tm 58%, Ba 19%"}, {"frequency_cm-1": 70, "symmetry": "Ag", "relative_intensity": null, "raman_active": true, "kinetic_energy": "Ba 48%, Tm 43%"}, {"frequency_cm-1": 71, "symmetry": "Au", "relative_intensity": null, "raman_active": false, "kinetic_energy": "Tm 58%, Ba 30%"}, {"frequency_cm-1": 80, "symmetry": "B3u (∥ a)", "relative_intensity": 0, "raman_active": false, "kinetic_energy": "Ba 74%, Tm 23%"}, {"frequency_cm-1": 83, "symmetry": "B2g", "relative_intensity": null, "raman_active": true, "kinetic_energy": "Ba 85%"}, {"frequency_cm-1": 90, "symmetry": "Au", "relative_intensity": null, "raman_active": false, "kinetic_energy": "Ba 53%, Tm 38%"}, {"frequency_cm-1": 97, "symmetry": "B3u (∥ a)", "relative_intensity": 1, "raman_active": false, "kinetic_energy": "Ba 55%, Tm 42%"}, {"frequency_cm-1": 98, "symmetry": "B1g", "relative_intensity": null, "raman_active": true, "kinetic_energy": "Tm 52%, Ni 19%, O 17%"}, {"frequency_cm-1": 101, "symmetry": "B1u (∥ c)", "relative_intensity": 2, "raman_active": false, "kinetic_energy": "Ba 78%, Tm 19%"}, {"frequency_cm-1": 104, "symmetry": "Ag", "relative_intensity": null, "raman_active": true, "kinetic_energy": "Ba 81%"}, {"frequency_cm-1": 105, "symmetry": "B2u (∥ b)", "relative_intensity": 6, "raman_active": false, "kinetic_energy": "Ba 69%, Tm 19%"}, {"frequency_cm-1": 108, "symmetry": "B1u (∥ c)", "relative_intensity": 7, "raman_active": false, "kinetic_energy": "Ba 76%, Tm 16%"}, {"frequency_cm-1": 108, "symmetry": "Ag", "relative_intensity": null, "raman_active": true, "kinetic_energy": "Ba 47%, Tm 42%"}, {"frequency_cm-1": 110, "symmetry": "B1g", "relative_intensity": null, "raman_active": true, "kinetic_energy": "Ba 70%, Tm 22%"}, {"frequency_cm-1": 115, "symmetry": "B2g", "relative_intensity": null, "raman_active": true, "kinetic_energy": "Ba 59%, Tm 39%"}, {"frequency_cm-1": 116, "symmetry": "Ag", "relative_intensity": null, "raman_active": true, "kinetic_energy": "Tm 85%"}, {"frequency_cm-1": 120, "symmetry": "B3u (∥ a)", "relative_intensity": 0, "raman_active": false, "kinetic_energy": "Tm 64%, Ba 17%"}, {"frequency_cm-1": 122, "symmetry": "B3g", "relative_intensity": null, "raman_active": true, "kinetic_energy": "Ba 69%, Tm 23%"}, {"frequency_cm-1": 125, "symmetry": "Au", "relative_intensity": null, "raman_active": false, "kinetic_energy": "O 36%, Tm 32%, Ni 22%"}, {"frequency_cm-1": 126, "symmetry": "B1g", "relative_intensity": null, "raman_active": true, "kinetic_energy": "Tm 50%, O 32%"}, {"frequency_cm-1": 129, "symmetry": "B2u (∥ b)", "relative_intensity": 0, "raman_active": false, "kinetic_energy": "Tm 86%"}, {"frequency_cm-1": 130, "symmetry": "B2g", "relative_intensity": null, "raman_active": true, "kinetic_energy": "Tm 66%, Ba 27%"}, {"frequency_cm-1": 136, "symmetry": "B2g", "relative_intensity": null, "raman_active": true, "kinetic_energy": "Tm 83%"}, {"frequency_cm-1": 137, "symmetry": "B1u (∥ c)", "relative_intensity": 0, "raman_active": false, "kinetic_energy": "Tm 94%"}, {"frequency_cm-1": 138, "symmetry": "B2g", "relative_intensity": null, "raman_active": true, "kinetic_energy": "Tm 78%"}, {"frequency_cm-1": 140, "symmetry": "Ag", "relative_intensity": null, "raman_active": true, "kinetic_energy": "Tm 90%"}, {"frequency_cm-1": 142, "symmetry": "B1u (∥ c)", "relative_intensity": 0, "raman_active": false, "kinetic_energy": "Tm 82%"}, {"frequency_cm-1": 154, "symmetry": "B2u (∥ b)", "relative_intensity": 0, "raman_active": false, "kinetic_energy": "O 85%", "motion": "turns NiO₅ groups"}, {"frequency_cm-1": 157, "symmetry": "B1u (∥ c)", "relative_intensity": 6, "raman_active": false, "kinetic_energy": "Tm 84%"}, {"frequency_cm-1": 159, "symmetry": "B3g", "relative_intensity": null, "raman_active": true, "kinetic_energy": "O 65%, Tm 34%", "motion": "turns NiO₅ groups"}, {"frequency_cm-1": 160, "symmetry": "B3g", "relative_intensity": null, "raman_active": true, "kinetic_energy": "Tm 54%, O 31%"}, {"frequency_cm-1": 162, "symmetry": "B3u (∥ a)", "relative_intensity": 8, "raman_active": false, "kinetic_energy": "Tm 65%, Ba 23%"}, {"frequency_cm-1": 166, "symmetry": "Au", "relative_intensity": null, "raman_active": false, "kinetic_energy": "Tm 47%, O 44%"}, {"frequency_cm-1": 175, "symmetry": "B2g", "relative_intensity": null, "raman_active": true, "kinetic_energy": "Tm 78%, Ni 17%"}, {"frequency_cm-1": 180, "symmetry": "B3u (∥ a)", "relative_intensity": 0, "raman_active": false, "kinetic_energy": "Tm 77%, Ni 20%"}, {"frequency_cm-1": 181, "symmetry": "Ag", "relative_intensity": null, "raman_active": true, "kinetic_energy": "Tm 86%"}, {"frequency_cm-1": 181, "symmetry": "B1g", "relative_intensity": null, "raman_active": true, "kinetic_energy": "Tm 48%, O 46%"}, {"frequency_cm-1": 189, "symmetry": "B1u (∥ c)", "relative_intensity": 8, "raman_active": false, "kinetic_energy": "Ni 76%", "motion": "shifts NiO₅ groups"}, {"frequency_cm-1": 192, "symmetry": "B3u (∥ a)", "relative_intensity": 17, "raman_active": false, "kinetic_energy": "Ni 51%, Tm 30%"}, {"frequency_cm-1": 193, "symmetry": "B2g", "relative_intensity": null, "raman_active": true, "kinetic_energy": "Ni 75%"}, {"frequency_cm-1": 200, "symmetry": "Ag", "relative_intensity": null, "raman_active": true, "kinetic_energy": "Ni 60%", "motion": "shifts NiO₅ groups"}, {"frequency_cm-1": 203, "symmetry": "B3g", "relative_intensity": null, "raman_active": true, "kinetic_energy": "Ni 45%, O 32%, Tm 21%", "motion": "shifts NiO₅ groups"}, {"frequency_cm-1": 204, "symmetry": "B2u (∥ b)", "relative_intensity": 42, "raman_active": false, "kinetic_energy": "Ni 44%, O 35%, Tm 20%", "motion": "shifts NiO₅ groups"}, {"frequency_cm-1": 228, "symmetry": "B1g", "relative_intensity": null, "raman_active": true, "kinetic_energy": "O 58%, Ni 30%"}, {"frequency_cm-1": 232, "symmetry": "Au", "relative_intensity": null, "raman_active": false, "kinetic_energy": "O 67%, Ni 23%"}, {"frequency_cm-1": 246, "symmetry": "B2u (∥ b)", "relative_intensity": 8, "raman_active": false, "kinetic_energy": "O 77%, Ni 20%", "motion": "turns NiO₅ groups"}, {"frequency_cm-1": 249, "symmetry": "B3g", "relative_intensity": null, "raman_active": true, "kinetic_energy": "O 79%, Ni 17%"}, {"frequency_cm-1": 252, "symmetry": "B3u (∥ a)", "relative_intensity": 18, "raman_active": false, "kinetic_energy": "Ni 52%, Tm 24%, O 24%", "motion": "shifts NiO₅ groups"}, {"frequency_cm-1": 256, "symmetry": "Au", "relative_intensity": null, "raman_active": false, "kinetic_energy": "O 77%, Ni 21%"}, {"frequency_cm-1": 260, "symmetry": "Ag", "relative_intensity": null, "raman_active": true, "kinetic_energy": "Ni 58%, Tm 21%, O 20%", "motion": "shifts NiO₅ groups"}, {"frequency_cm-1": 260, "symmetry": "B2g", "relative_intensity": null, "raman_active": true, "kinetic_energy": "Ni 71%, Tm 15%", "motion": "shifts NiO₅ groups"}, {"frequency_cm-1": 262, "symmetry": "B1u (∥ c)", "relative_intensity": 23, "raman_active": false, "kinetic_energy": "Ni 42%, Tm 30%, O 26%"}, {"frequency_cm-1": 274, "symmetry": "B1g", "relative_intensity": null, "raman_active": true, "kinetic_energy": "O 79%"}, {"frequency_cm-1": 280, "symmetry": "B2u (∥ b)", "relative_intensity": 14, "raman_active": false, "kinetic_energy": "O 96%", "motion": "bends NiO₅ groups"}, {"frequency_cm-1": 282, "symmetry": "B2g", "relative_intensity": null, "raman_active": true, "kinetic_energy": "O 91%", "motion": "turns NiO₅ groups"}, {"frequency_cm-1": 284, "symmetry": "Au", "relative_intensity": null, "raman_active": false, "kinetic_energy": "O 82%", "motion": "bends NiO₅ groups"}, {"frequency_cm-1": 291, "symmetry": "B1u (∥ c)", "relative_intensity": 34, "raman_active": false, "kinetic_energy": "O 85%", "motion": "bends NiO₅ groups"}, {"frequency_cm-1": 291, "symmetry": "B3g", "relative_intensity": null, "raman_active": true, "kinetic_energy": "O 96%", "motion": "bends NiO₅ groups"}, {"frequency_cm-1": 292, "symmetry": "Ag", "relative_intensity": null, "raman_active": true, "kinetic_energy": "O 87%", "motion": "bends NiO₅ groups"}, {"frequency_cm-1": 299, "symmetry": "B3u (∥ a)", "relative_intensity": 58, "raman_active": false, "kinetic_energy": "O 86%"}, {"frequency_cm-1": 310, "symmetry": "Ag", "relative_intensity": null, "raman_active": true, "kinetic_energy": "O 86%", "motion": "stretches Tm–O"}, {"frequency_cm-1": 313, "symmetry": "B1g", "relative_intensity": null, "raman_active": true, "kinetic_energy": "O 80%, Ni 18%", "motion": "stretches Tm–O"}, {"frequency_cm-1": 316, "symmetry": "B2u (∥ b)", "relative_intensity": 81, "raman_active": false, "kinetic_energy": "O 87%", "motion": "stretches Tm–O"}, {"frequency_cm-1": 324, "symmetry": "B1u (∥ c)", "relative_intensity": 100, "raman_active": false, "kinetic_energy": "O 65%, Ni 34%", "motion": "bends NiO₅ groups"}, {"frequency_cm-1": 328, "symmetry": "B1g", "relative_intensity": null, "raman_active": true, "kinetic_energy": "O 96%", "motion": "bends NiO₅ groups"}, {"frequency_cm-1": 328, "symmetry": "Au", "relative_intensity": null, "raman_active": false, "kinetic_energy": "O 93%", "motion": "stretches Tm–O"}, {"frequency_cm-1": 333, "symmetry": "B3g", "relative_intensity": null, "raman_active": true, "kinetic_energy": "O 83%", "motion": "bends NiO₅ groups"}, {"frequency_cm-1": 344, "symmetry": "B3u (∥ a)", "relative_intensity": 66, "raman_active": false, "kinetic_energy": "O 82%", "motion": "stretches Tm–O"}, {"frequency_cm-1": 372, "symmetry": "B3u (∥ a)", "relative_intensity": 46, "raman_active": false, "kinetic_energy": "O 74%, Ni 24%", "motion": "bends NiO₅ groups"}, {"frequency_cm-1": 377, "symmetry": "B2g", "relative_intensity": null, "raman_active": true, "kinetic_energy": "O 98%", "motion": "bends NiO₅ groups"}, {"frequency_cm-1": 378, "symmetry": "B1u (∥ c)", "relative_intensity": 0, "raman_active": false, "kinetic_energy": "O 98%", "motion": "bends NiO₅ groups"}, {"frequency_cm-1": 383, "symmetry": "B2u (∥ b)", "relative_intensity": 57, "raman_active": false, "kinetic_energy": "O 94%", "motion": "stretches Ni–O antisymmetrically"}, {"frequency_cm-1": 385, "symmetry": "Ag", "relative_intensity": null, "raman_active": true, "kinetic_energy": "O 93%", "motion": "stretches Tm–O"}, {"frequency_cm-1": 385, "symmetry": "Au", "relative_intensity": null, "raman_active": false, "kinetic_energy": "O 100%", "motion": "stretches Ni–O antisymmetrically"}, {"frequency_cm-1": 389, "symmetry": "B3g", "relative_intensity": null, "raman_active": true, "kinetic_energy": "O 100%", "motion": "stretches Tm–O"}, {"frequency_cm-1": 405, "symmetry": "B2u (∥ b)", "relative_intensity": 0, "raman_active": false, "kinetic_energy": "O 100%", "motion": "stretches Tm–O"}, {"frequency_cm-1": 410, "symmetry": "B3u (∥ a)", "relative_intensity": 9, "raman_active": false, "kinetic_energy": "O 98%", "motion": "bends NiO₅ groups"}, {"frequency_cm-1": 410, "symmetry": "B1g", "relative_intensity": null, "raman_active": true, "kinetic_energy": "O 96%", "motion": "stretches Ni–O antisymmetrically"}, {"frequency_cm-1": 410, "symmetry": "B3g", "relative_intensity": null, "raman_active": true, "kinetic_energy": "O 99%", "motion": "bends NiO₅ groups"}, {"frequency_cm-1": 411, "symmetry": "Au", "relative_intensity": null, "raman_active": false, "kinetic_energy": "O 98%", "motion": "bends NiO₅ groups"}, {"frequency_cm-1": 414, "symmetry": "B1g", "relative_intensity": null, "raman_active": true, "kinetic_energy": "O 98%", "motion": "bends NiO₅ groups"}, {"frequency_cm-1": 422, "symmetry": "B1u (∥ c)", "relative_intensity": 0, "raman_active": false, "kinetic_energy": "O 97%", "motion": "stretches Tm–O"}, {"frequency_cm-1": 433, "symmetry": "Ag", "relative_intensity": null, "raman_active": true, "kinetic_energy": "O 99%", "motion": "bends NiO₅ groups"}, {"frequency_cm-1": 438, "symmetry": "B2g", "relative_intensity": null, "raman_active": true, "kinetic_energy": "O 95%", "motion": "bends NiO₅ groups"}, {"frequency_cm-1": 443, "symmetry": "Au", "relative_intensity": null, "raman_active": false, "kinetic_energy": "O 92%", "motion": "stretches Ni–O antisymmetrically"}, {"frequency_cm-1": 448, "symmetry": "B2u (∥ b)", "relative_intensity": 30, "raman_active": false, "kinetic_energy": "O 96%", "motion": "stretches Ni–O antisymmetrically"}, {"frequency_cm-1": 461, "symmetry": "B2g", "relative_intensity": null, "raman_active": true, "kinetic_energy": "O 97%", "motion": "bends NiO₅ groups"}, {"frequency_cm-1": 470, "symmetry": "Ag", "relative_intensity": null, "raman_active": true, "kinetic_energy": "O 96%", "motion": "bends NiO₅ groups"}, {"frequency_cm-1": 474, "symmetry": "B1g", "relative_intensity": null, "raman_active": true, "kinetic_energy": "O 97%", "motion": "stretches Ni–O antisymmetrically"}, {"frequency_cm-1": 477, "symmetry": "B1u (∥ c)", "relative_intensity": 21, "raman_active": false, "kinetic_energy": "O 95%", "motion": "stretches Ni–O antisymmetrically"}, {"frequency_cm-1": 484, "symmetry": "Ag", "relative_intensity": null, "raman_active": true, "kinetic_energy": "O 94%", "motion": "stretches Ni–O antisymmetrically"}, {"frequency_cm-1": 491, "symmetry": "B3g", "relative_intensity": null, "raman_active": true, "kinetic_energy": "O 96%", "motion": "stretches Ni–O antisymmetrically"}, {"frequency_cm-1": 501, "symmetry": "B3u (∥ a)", "relative_intensity": 8, "raman_active": false, "kinetic_energy": "O 97%", "motion": "stretches Tm–O"}, {"frequency_cm-1": 511, "symmetry": "B2g", "relative_intensity": null, "raman_active": true, "kinetic_energy": "O 92%", "motion": "stretches Ni–O antisymmetrically"}, {"frequency_cm-1": 514, "symmetry": "B1u (∥ c)", "relative_intensity": 0, "raman_active": false, "kinetic_energy": "O 96%", "motion": "bends NiO₅ groups"}, {"frequency_cm-1": 529, "symmetry": "Ag", "relative_intensity": null, "raman_active": true, "kinetic_energy": "O 95%", "motion": "stretches Ni–O antisymmetrically"}, {"frequency_cm-1": 549, "symmetry": "B3u (∥ a)", "relative_intensity": 0, "raman_active": false, "kinetic_energy": "O 95%", "motion": "stretches Ni–O"}, {"frequency_cm-1": 556, "symmetry": "B2g", "relative_intensity": null, "raman_active": true, "kinetic_energy": "O 95%", "motion": "stretches Tm–O"}, {"frequency_cm-1": 571, "symmetry": "B3u (∥ a)", "relative_intensity": 1, "raman_active": false, "kinetic_energy": "O 99%", "motion": "bends NiO₅ groups"}, {"frequency_cm-1": 592, "symmetry": "B2g", "relative_intensity": null, "raman_active": true, "kinetic_energy": "O 100%", "motion": "stretches Ni–O symmetrically"}, {"frequency_cm-1": 594, "symmetry": "B1u (∥ c)", "relative_intensity": 1, "raman_active": false, "kinetic_energy": "O 97%", "motion": "stretches Ni–O symmetrically"}, {"frequency_cm-1": 601, "symmetry": "B1u (∥ c)", "relative_intensity": 5, "raman_active": false, "kinetic_energy": "O 95%", "motion": "stretches Ni–O antisymmetrically"}, {"frequency_cm-1": 604, "symmetry": "B2g", "relative_intensity": null, "raman_active": true, "kinetic_energy": "O 94%", "motion": "stretches Ni–O antisymmetrically"}, {"frequency_cm-1": 619, "symmetry": "Ag", "relative_intensity": null, "raman_active": true, "kinetic_energy": "O 99%", "motion": "stretches Ni–O symmetrically"}, {"frequency_cm-1": 620, "symmetry": "B3u (∥ a)", "relative_intensity": 0, "raman_active": false, "kinetic_energy": "O 100%", "motion": "stretches Ni–O"}]}, "structure": {"cell": {"a": 12.132, "b": 5.626, "c": 6.92}, "sites": [["Ba", "4c", 0.096, 0.25, 0.078], ["Tm", "4c", 0.208, 0.25, 0.6242], ["Tm", "4c", 0.4259, 0.25, 0.9011], ["Ni", "4c", 0.343, 0.25, 0.3051], ["O", "4c", 0.3955, 0.25, 0.5774], ["O", "8d", 0.0648, 0.5026, 0.6685], ["O", "8d", 0.2251, 0.5004, 0.3658]], "relaxed_in": "r²SCAN+U (U = 2.4 eV on Ni)", "starting_structure": "a measured one from the Crystallography Open Database"}, "ground_state": {"method": "r²SCAN+U", "program": "our DFT code", "energy_above_hull_meV_per_atom": 0, "magnetic_order_without_4f_moments": "antiferromagnetic"}, "notes_on_the_results": {"notes": ["The second strongest line, at 316 cm⁻¹, is 81% as strong as the strongest, so a small error could make them change places.", "The Born charges, as means over directions and each element's atoms, are 2.80 for Ba, 3.78 for Tm, 1.78 for Ni and −2.43 for O. A line's dipole needn't follow from the mean Born charges, since their principal values run from 1.22 to 2.10 for Ni and from −2.93 to −1.83 for O."]}, "run_times": {"this_property": ["Our DFT code, r²SCAN+U finite-difference Γ-point phonons with their ground state (36 atoms, 36 k-points, spin-polarised): 2.0 h on 16 vCPUs (Intel Xeon).", "Our DFT code, r²SCAN+U single point with Berry-phase polarisation, 33 runs (36 atoms, 75 k-points, spin-polarised): 58 s to 3.3 min each on 16 vCPUs, summing to 69 min.", "Our DFT code, HSE06 single point (36 atoms, 12 k-points, spin-polarised): 10 min on 16 vCPUs (Intel Xeon).", "Our DFT code, HSE06 DFPT permittivity and Born charges with their ground state (36 atoms, 12 k-points, spin-polarised): 39 min on 32 vCPUs (Intel Xeon).", "Together these used 74 vCPU-hours."]}}